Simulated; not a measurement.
{"formula": "Zn5SeS4", "space_group": "P3m1", "property": "Seebeck coefficient against doping and temperature", "of": {"carriers": "electrons"}, "method": {"name": "Boltzmann equation at a constant relaxation time, on HSE06's bands with spin–orbit coupling, as our own script fitted them to its levels and r²SCAN's", "program": "The DFT code and BoltzTraP2 26.3.1", "known_error": "In our only tests with gaps over 1 eV in r²SCAN, on three oxides and TiCoSb, whose gaps reach 2.2 eV, it fell short of all 14 measured coefficients, typically by a third. Our checks add no k-points between the lines that a note describes, so a value can occasionally be off by several times what they show, above all where many bands cross near an edge, as in a supercell."}, "notes": ["Each mass is that of one parabolic band with as many electrons and the same conductivity or Seebeck coefficient.", "The values without an axis are for grains of all orientations side by side.", "While one sign of carrier conducts, the coefficient depends on how the relaxation time changes with energy, and not on its length. The second set of values has scattering in proportion to the density of states, which in doped crystals missed measurements by more, nearly always falling short, and sometimes had the wrong sign.", "The highest power factor is sought among the dopings of 10¹⁷ to 10²¹ per cm³ that give the coefficient the carriers' own sign, and leave the Fermi level within 0.5 eV of the gap.", "Doping only moves the Fermi level in the static crystal's bands, which is crude at 10²¹ per cm³. Phonon drag and polarons are left out, and whether the crystal can be so doped or so heated isn't calculated.", "The remaining notes are on the crystal's structure and ground state.", "The gap in r²SCAN is typically 20 to 30% too narrow, by our tests."], "caution": "Some of these results are doubtful; see the notes after them.", "values": {"net_doping_per_cm3": [1e+18, 1e+19, 1e+20, 1e+21], "seebeck_coefficient_microvolt_per_K": {"300 K": [-283, -111, -31, null], "600 K": [-368, -180, -60, null], "900 K": [-422, -231, -87, null]}, "seebeck_coefficient_with_scattering_by_density_of_states_microvolt_per_K": {"300 K": [-238, -77, -15, null], "600 K": [-320, -136, -29, null], "900 K": [-370, -180, -44, null]}, "seebeck_coefficient_by_axis_microvolt_per_K": {"a": {"300 K": [-284, -114, -29, null], "600 K": [-373, -186, -58, null], "900 K": [-428, -236, -85, null]}, "c": {"300 K": [-281, -106, -37, null], "600 K": [-359, -169, -67, null], "900 K": [-412, -222, -92, null]}}, "conductivity_over_relaxation_time_1e18_per_ohm_m_s": {"300 K": [0.14, 1.4, 10, null], "600 K": [0.13, 1.3, 10, null], "900 K": [0.12, 1.2, 9.9, null]}, "conductivity_over_relaxation_time_by_axis_1e18_per_ohm_m_s": {"a": {"300 K": [0.14, 1.3, 11, null], "600 K": [0.13, 1.3, 11, null], "900 K": [0.12, 1.2, 10, null]}, "c": {"300 K": [0.15, 1.5, 9.2, null], "600 K": [0.14, 1.3, 9.2, null], "900 K": [0.12, 1.1, 9.1, null]}}, "fermi_level_above_the_conduction_band_bottom_eV": {"300 K": [-0.02, 0.08, 0.36, null], "600 K": [-0.09, 0.05, 0.35, null], "900 K": [-0.19, 0.01, 0.34, null]}, "conductivity_mass_in_electron_masses": {"300 K": [0.2, 0.21, 0.28, null], "600 K": [0.22, 0.22, 0.28, null], "900 K": [0.23, 0.24, 0.28, null]}, "seebeck_mass_in_electron_masses": {"300 K": [0.19, 0.19, 0.23, null], "600 K": [0.19, 0.19, 0.22, null], "900 K": [0.19, 0.19, 0.22, null]}, "highest_power_factor_over_relaxation_time_1e10_W_per_m_K2_s": {"300 K": 1.7, "600 K": 4.2, "900 K": 7.8}, "doping_at_that_power_factor_per_cm3": {"300 K": 7e+18, "600 K": 2e+19, "900 K": 5e+19}, "seebeck_coefficient_at_that_power_factor_microvolt_per_K": {"300 K": -136, "600 K": -147, "900 K": -117}, "gap_of_these_bands_eV": 2.62}, "structure": {"cell": {"a": 3.845, "c": 31.56}, "sites": [["Zn", "1a", 0, 0, 0], ["Zn", "1a", 0, 0, 0.1965], ["Zn", "1a", 0, 0, 0.3933], ["Zn", "1a", 0, 0, 0.59], ["Zn", "1a", 0, 0, 0.7951], ["Zn", "1b", "1/3", "2/3", 0.0982], ["Zn", "1b", "1/3", "2/3", 0.2949], ["Zn", "1b", "1/3", "2/3", 0.4916], ["Zn", "1b", "1/3", "2/3", 0.688], ["Zn", "1b", "1/3", "2/3", 0.8929], ["Se", "1a", 0, 0, 0.7173], ["Se", "1a", 0, 0, 0.9222], ["S", "1a", 0, 0, 0.1224], ["S", "1a", 0, 0, 0.3191], ["S", "1a", 0, 0, 0.5158], ["S", "1b", "1/3", "2/3", 0.024], ["S", "1b", "1/3", "2/3", 0.2208], ["S", "1b", "1/3", "2/3", 0.4175], ["S", "1b", "1/3", "2/3", 0.6142], ["S", "1b", "1/3", "2/3", 0.8191]], "relaxed_in": "r²SCAN", "starting_structure": "a calculated one from the Alexandria database"}, "ground_state": {"method": "r²SCAN", "program": "dft", "energy_above_hull_meV_per_atom": 11, "magnetic_order": "none"}, "notes_on_the_results": {"notes": ["The bands are r²SCAN's, corrected by a fit to HSE06's own levels at 35 k-points. Near the edges the fit misses a point that is left out of it by about 1 meV, on average.", "The bands have a gap of 2.62 eV, against a gap of 2.06 eV in r²SCAN with spin–orbit coupling.", "The sums count the calculated bands' states within 1.2 eV of the band edges, with BoltzTraP2's limit on the Fermi function's argument (fd._FD_XMAX) set to 60. For the second set, our script finds the mean squared velocity at each energy in bins of 0.005 meV, on up to eight randomly shifted k-meshes.", "BoltzTraP2 interpolated the bands from 225 k-points that symmetry leaves distinct, and misses further points near the edges by about 1 meV. The crystal's lattice planes lie up to 31.6 Å apart, so each k-point near a band edge was put on a line of 16 across the zone, at right angles to those planes. As a check, the sums were repeated with lines of half as many, and with a Fourier series that is smoother from one line to the next, each time with other random shifts. That changes the given tables of Seebeck coefficients and conductivities by 3% or less, with a coefficient's size taken as at least 86 μV/K and at most 500.", "A null Seebeck coefficient at one doping is where the Fermi level would lie over 0.5 eV beyond the gap, which wasn't calculated.", "The remaining notes are on the crystal's structure and ground state.", "Another structure of this formula, one from the Materials Project in space group I-4m2, lies 5 meV per atom below the crystal."]}, "run_times": {"this_property": ["r²SCAN+SOC single point with band energies, 5 runs (20 atoms, 36 k-points): from 17 s (bands at 3 k-points) to 50 s (bands at 38 k-points) on 16 vCPUs (AMD EPYC), summing to 2.5 min.", "Gaussian-process model of a hybrid's correction to the bands, 3 runs: 1 s each on 4 vCPUs (AMD EPYC), summing to 3 s.", "HSE06+SOC single point with band energies, 5 runs (20 atoms, 25 k-points, bands at 6 k-points, light settings): 3.7 to 4.6 min each on 32 vCPUs (AMD EPYC), summing to 20 min.", "r²SCAN+SOC single point with band energies, 3 runs (20 atoms, 36 k-points, bands at 62 k-points): 72 s to 3.7 min each on 16 vCPUs (Intel Xeon), summing to 8.0 min.", "BoltzTraP2, band interpolation and Boltzmann transport, 3 runs (20 atoms, 38 bands): from 47 s (121 irreducible k-points) to 2.2 min (225 irreducible k-points) on 4 vCPUs (AMD EPYC), summing to 5.0 min.", "Together these used 14 vCPU-hours."]}}